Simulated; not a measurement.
{"formula": "Ni8ZnSi2", "space_group": "Immm", "property": "plasma frequency and Fermi velocity", "method": {"name": "r²SCAN", "program": "The DFT code and BoltzTraP2 26.3.1", "known_error": "In our tests on 28 metals, its plasma frequencies missed the measured ones by 13% in the median and were mostly too high, most of all in the magnets Fe and FeSn, at 1.7 and 2.6 times the measured."}, "notes": ["BoltzTraP2 interpolated the bands from 2044 irreducible k-points. The sums over the Fermi surface are at 300 K, without spin–orbit coupling. The plasma frequency is Drude's, unscreened. All electrons are taken to have one mean free path λ, which isn't calculated. Correlations that make electrons heavier are left out."], "values": {"plasma_frequency_eV": 3.53, "rms_fermi_velocity_1e5_m_per_s": 3.19, "resistivity_times_mean_free_path_1e-16_ohm_m2": 14.2, "lowest_plasma_frequency_eV": 3.06, "highest_plasma_frequency_eV": 3.9, "resistivity_times_mean_free_path_along_best_axis_1e-16_ohm_m2": 10.9, "resistivity_times_mean_free_path_along_worst_axis_1e-16_ohm_m2": 18.9}, "structure": {"cell": {"a": 3.665, "b": 6.223, "c": 10.593}, "sites": [["Ni", "4g", 0, 0.3029, 0], ["Ni", "4i", 0, 0, 0.1504], ["Ni", "8l", 0, 0.2201, 0.3383], ["Zn", "2b", 0, 0.5, 0.5], ["Si", "4j", 0.5, 0, 0.3092]], "relaxed_in": "r²SCAN", "starting_structure": "a calculated one from the Alexandria database"}, "ground_state": {"method": "r²SCAN", "program": "dft", "energy_above_hull_meV_per_atom": 48, "magnetic_order": "none"}, "notes_on_the_results": {"notes": ["The plasma frequency is 3.90 eV along b, 3.57 along a and 3.06 along c, with a root mean square of 3.53. On their own k-mesh, these sums have 0.51 states per eV and atom at the Fermi level.", "The resistivity times λ is 10.9 × 10⁻¹⁶ Ω m² along b, 14.8 along a and 18.9 along c, with a harmonic mean of 14.2."]}, "run_times": {"this_property": ["r²SCAN single point with band energies, 9 runs (11 atoms, 432 k-points): from 10 s (bands at 112 k-points) to 26 s (bands at 766 k-points) on 16 vCPUs (AMD EPYC), summing to 2.9 min.", "BoltzTraP2, band interpolation and Boltzmann transport, 4 runs (11 atoms, 8 bands): from 7 s (112 irreducible k-points) to 30 s (2,044 irreducible k-points) on 4 vCPUs (AMD EPYC), summing to 54 s.", "Together these used 49 vCPU-minutes."]}}